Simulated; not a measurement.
{"formula": "Ti3AlC2", "space_group": "P6_3/mmc", "property": "dilute substitutional solute", "of": {"solute": "Te"}, "method": {"name": "r²SCAN supercell, relaxed in a fixed cell and corrected for its strain", "program": "dft", "known_error": "In pure non-magnetic metals, plain r²SCAN missed 22 measured heats of solution by 0.13 eV on average and up to 0.5, 32 changes of volume by 0.6 Å³ and up to 3.8, with transition metals' the worst, and 18 bindings with a vacancy by 0.07 eV and up to 0.2, and all three heats at saturation were 0.3 to 0.7 eV too high; no compound was checked."}, "notes": ["One atom of Te took the place of one of Al or C or Ti in a supercell of 108 atoms that repeats every 9.2 Å, and the atoms were relaxed in the fixed cell. Each of four unlike sites was calculated.", "An element's sites are numbered in the order in which the structure lists them."], "structure": {"cell": {"a": 3.069, "c": 18.631}, "sites": [["Ti", "2a", 0, 0, 0], ["Ti", "4f", "1/3", "2/3", 0.1271], ["Al", "2b", 0, 0, 0.25], ["C", "4f", "1/3", "2/3", 0.5694]], "relaxed_in": "r²SCAN", "starting_structure": "a calculated one from the Materials Project"}, "values": {"replaces": "Al", "heat_of_solution_from_its_element_eV": -1.42, "chemical_potential_of_the_replaced_atom_for_that_heat_from_its_element_eV": -0.78, "heat_of_solution_at_saturation_eV": -0.24, "change_of_volume_Å3_per_solute_atom": 2.0}, "ground_state": {"method": "r²SCAN", "program": "dft", "energy_above_hull_meV_per_atom": 0, "magnetic_order": "none"}, "notes_on_the_results": {"notes": ["Its heat of solution on Al is −1.42 eV, counted from trigonal Te (space group P3_121), so dissolving it gives off heat. That is for the growth of the host that favours the solute most, with a chemical potential, counted from the element at 0 K, of −0.78 eV for Al, in equilibrium with solid Ti₃C₂ from Alexandria. The heat would be 4.21 eV on C, 4.23 eV on Ti2 and 7.85 eV on Ti1, in the growth that favours each. So those differences needn't be site preferences. The Te prefers the site of Al to that of C by 5.61 eV where the host is grown poorest in Al, the site of Al to that of C by 5.63 eV where it is poorest in C, and the site of Al to that of Ti2 by 5.07 eV where it is poorest in Ti. At saturation the heat on Al is −0.24 eV, with chemical potentials, counted from the elements at 0 K, of −0.78 eV for Te and −0.38 eV for Al, in equilibrium with solid Ti₄AlC₃ from OQMD, solid Ti₆C₅ from Alexandria and solid Ti₅Te₈ from the Materials Project. That heat depends on how stable solid Ti₄AlC₃ and solid Ti₆C₅ really are, for which only a predicted structure was used. With little or no cost even then, it may dissolve far beyond the dilute limit, or form a compound that isn't listed.", "With the Te on Al, relaxing moves the nearest atoms: 6 Ti by under 0.01 Å; 6 Al by 0.13 Å outwards. The Te stays on the site, and as nearest neighbours has 6 Ti at 2.90 Å and 6 Al at 3.20 Å. By the cell's stress and the host's bulk modulus, each atom of Te would swell the crystal by 2.0 Å³, or 16% of a mean atom's volume. This state has no moments, and no run started with one on the solute.", "On C the Te would change the volume by +21.7 Å³, and has 6 Ti at 2.39 to 2.51 Å. On Ti2 it would change the volume by +7.7 Å³, ends 1.09 Å off the site, and has 3 Al at 2.66 Å and 3 C at 2.91 Å. On Ti1 it would change the volume by +8.4 Å³, and has 6 C at 2.26 Å.", "No site between the atoms was calculated. Each cell was relaxed again after the Te had been pushed 0.3 Å off its place, so that no symmetry could hold it. That gained no more than 0.02 eV. A lower form may still have been missed. Zero-point motion and the entropy of vibrations are left out."]}, "run_times": {"this_property": ["Choice of a supercell: 2 s on 16 vCPUs (AMD EPYC).", "r²SCAN single point (12 atoms, 1,764 k-points): 16 s on 4 vCPUs (AMD EPYC 9R45).", "r²SCAN single point, 10 runs: from 9 s (12 atoms, 1,764 k-points) to 3.3 min (108 atoms, 196 k-points) on 16 vCPUs (AMD EPYC), summing to 15 min.", "r²SCAN relaxation in a fixed cell, 12 runs (108 atoms, 18 k-points): from 36 s (4 steps) to 2.7 min (5 steps) on 16 vCPUs (AMD EPYC), summing to 17 min.", "Together these used 8.7 vCPU-hours.", "Its runs, timed or not, include those on the perfect crystal, but not any shared ones behind its elements' energies and its competing phases."]}}